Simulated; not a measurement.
{"formula": "RhAuZn2", "space_group": "P4/mmm", "property": "optical response and colour of a metal", "method": {"name": "r²SCAN", "program": "dft", "known_error": "In our tests on 21 metals, its reflectance near 633 nm missed the measured one by 4 percentage points in the median, but by 19 to 28 in copper, TiN and AuAl₂, and in an earlier test by 38 in VN."}, "notes": ["The spectrum is that of independent particles, without local fields or spin–orbit coupling. The free electrons' damping isn't calculated, but taken as 0.1 eV. The transitions between bands are smeared by 0.1 eV, and their lifetimes, which would smooth peaks and dips, are left out.", "A reflectance is a flat surface's at normal incidence, and the colour is that of its mirror reflection in daylight. They and ε are means over polarisations. The film is free-standing and has that mean ε, and the sunlight is AM1.5G. The sphere is far smaller than the wavelength, and a value for a range is a mean over photon energy.", "r²SCAN puts the filled d bands of Au too high, so any transitions from them begin too low, in a true metal by some tenths of an eV.", "The lowest plasmon is taken as the first energy at which ε₁ rises through zero with an ε₂ under 2, or under 5 if that zero is sharp. The strongest peak of energy loss can lie far higher. Over 8 eV ε₁ often grazes zero, so the plasmon can be many eV wide, and another zero could have counted. Its energy hasn't been tested against measurement."], "structure": {"cell": {"a": 4.056, "c": 3.478}, "sites": [["Rh", "1a", 0, 0, 0], ["Au", "1c", 0.5, 0.5, 0], ["Zn", "2e", 0, 0.5, 0.5]], "relaxed_in": "r²SCAN", "starting_structure": "a calculated one from the Open Quantum Materials Database"}, "values": {"unscreened_plasma_energy_of_free_electrons_eV": 4.84, "least_unscreened_plasma_energy_over_polarisations_eV": 4.39, "polarisation_of_plasmon_and_onset": "along c", "lowest_plasmon_eV": 13.17, "interband_onset_eV": null, "reflectance_percent": {"450 nm": 50, "550 nm": 48, "633 nm": 50, "650 nm": 51}, "permittivity_at_633_nm": {"ε1": 0.13, "ε2": 16}, "interband_ε2": {"0.5 eV": 34, "0.75 eV": 42, "1 eV": 31, "1.25 eV": 25, "1.5 eV": 22, "2 eV": 16, "3 eV": 14, "5 eV": 6.5}, "colour_CIELAB": {"L*": 75, "a*": 3, "b*": -1, "C*": 3}, "sunlight_absorbed_by_an_opaque_piece_percent": 43, "daylight_through_a_10_nm_film_percent": 28, "width_of_hyperbolic_range_eV": 0.0, "absorption_of_a_small_sphere_in_water_um2_per_um3": {"400 to 700 nm": 15, "700 to 1350 nm": 6.0}, "mean_interband_ε2_from_800_to_2500_nm": 32}, "ground_state": {"method": "r²SCAN", "program": "dft", "energy_above_hull_meV_per_atom": 0, "magnetic_order": "none"}, "notes_on_the_results": {"notes": ["The free electrons' plasma energy is 4.84 eV (4.4 across c and 5.6 along c). The plasmon is given for light polarised along c, where the crystal conducts best. That polarisation's ε₁ first rises through zero at 1.36 eV, but with an ε₂ of 22 that is too damped to count as a plasmon. The lowest zero that is sharp, or has little loss, is the plasmon at 13.17 eV.", "Up to 8 eV, the mean ε₂ of the transitions between bands has a local peak of 44 at 0.7 eV. For light polarised along c, the ε₂ of the transitions between bands is already over 1 at 0.3 eV, the lowest energy that is looked at, so no onset is given. A clear window, in which it stays under 1 just above the plasmon, is looked for only where the plasmon lies under 5 eV.", "At 633 nm, by axis, ε is −0.32 + 16i across c and 1.0 + 17i along c.", "The absorption of a small sphere of it in water has no strong, clear peak between 0.5 and 5 eV, but rises to 76 μm² per μm³ by 5 eV. The sphere's plasmon needs ε₁ near −3.5 and a small ε₂.", "From 2.73 eV to 4.33 eV, ε₁ is negative for one polarisation and positive for another, and that is the widest of several such stretches. But to count as hyperbolic it has to be larger in size than ε₂ in both, and no such range is 0.05 eV wide. Within that stretch it comes nearest at 3.84 eV, where ε is 1.4 + 11i across c and −4.2 + 10i along c."]}, "run_times": {"this_property": ["r²SCAN single point with independent-particle optics (4 atoms, 1,008 k-points, 24 empty bands): 8.8 min on 4 vCPUs (AMD EPYC)."]}}